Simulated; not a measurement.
{"formula": "LaTa2O5N", "space_group": "P1", "property": "orbital make-up of the electronic states", "method": {"name": "r²SCAN, with Löwdin's projections of the states", "program": "our DFT code", "known_error": "In our tests on 61 crystals, our DFT code and VASP agreed within 0.05 eV on a centre and 1 point on a share nine times in ten, but another choice of orbitals often changes a share by 10 to 60% of itself, and typically moves a centre by 0.1 eV, or by 0.3 for an early metal's d and 0.7 for a metal's p."}, "notes": ["Our DFT code projects the states on free atoms' orbitals, made orthogonal by Löwdin's method, and our own script averages over energy, so counts and shares are approximate.", "A shell's centre is the mean energy of the middle 80% of its filled states, over all its element's atoms, and its marks are the means around their 10% and 90% points. Its count includes its share of the bonds, so a formally empty shell has one too.", "What a shell has below the lowest energy that is counted, as in the 2s bands of N, O and F, is left out, so its count can be short.", "Energies are from the valence-band top, and states are counted down to −12 eV. A shell may have gaps between its marks, so its centre is a mean and needn't be a level. Weight in a distant band can pull a mark far out, and the centre too.", "The shares of the highest filled and the lowest empty state are means over any states that are degenerate with them. Those within 0.3 eV can differ, since a flatter band nearby can outweigh that state.", "The rest of the states lies in shells that aren't named, such as most elements' outer s, or in no orbital, as between the atoms. Most metals' empty p shells aren't projected on, so their neighbours' counts and shares take in part of that weight.", "The d shell of La is wide enough to take in part of the neighbours' states, so its weight in the filled states can be too high.", "The f shell of La is empty in the free atom, so its count is mixed in from other states, and its weight in the filled states depends much on the projection.", "r²SCAN puts the empty f levels of La too low, so their share of the lowest empty states can be too high.", "These states are calculated without spin–orbit coupling, which would split Ta 5d.", "The remaining notes are on the crystal's structure and ground state.", "The gap in r²SCAN is typically 20 to 30% too narrow, by our tests."], "caution": "The crystal's structure or ground state is in some doubt; see the notes after the results.", "values": {"filled_shells": {"La 5d": {"electrons_per_atom": 1.1, "centre_eV": -3.66, "lower_mark_eV": -5.5, "upper_mark_eV": -1.3}, "La 4f": {"electrons_per_atom": 0.2, "centre_eV": -2.57, "lower_mark_eV": -4.7, "upper_mark_eV": -0.7}, "Ta 5d": {"electrons_per_atom": 2.4, "centre_eV": -4.22, "lower_mark_eV": -5.8, "upper_mark_eV": -1.5}, "O 2p": {"electrons_per_atom": 4.9, "centre_eV": -3.45, "lower_mark_eV": -5.5, "upper_mark_eV": -1.5}, "N 2p": {"electrons_per_atom": 4.1, "centre_eV": -1.61, "lower_mark_eV": -4.2, "upper_mark_eV": -0.3}}, "shares_within_0.3_eV_of_the_valence_band_top_percent": {"N 2p": 66, "O 2p": 18, "Ta 5d": 10, "La 5d": 3, "La 4f": 1, "the rest": 3}, "shares_within_0.3_eV_of_the_conduction_band_bottom_percent": {"Ta 5d": 83, "O 2p": 8, "La 4f": 4, "La 5d": 3, "N 2p": 1, "the rest": 2}, "shares_of_the_highest_filled_state_percent": {"N 2p": 65, "O 2p": 19, "Ta 5d": 9, "La 5d": 3, "La 4f": 1, "the rest": 2}, "shares_of_the_lowest_empty_state_percent": {"Ta 5d": 87, "O 2p": 6, "La 4f": 4, "La 5d": 2, "N 2p": 1, "the rest": 1}}, "structure": {"cell": {"a": 5.506, "b": 7.677, "c": 11.165, "alpha": 89.94, "beta": 89.67, "gamma": 89.98}, "sites": [["La", "1a", 0, 0, 0], ["La", "1a", 0.0871, 0.5043, 0.9216], ["La", "1a", 0.4954, 0.5048, 0.4315], ["La", "1a", 0.5944, 0.9994, 0.4998], ["Ta", "1a", 0.0075, 0.7513, 0.3214], ["Ta", "1a", 0.0109, 0.258, 0.3213], ["Ta", "1a", 0.0794, 0.2445, 0.6083], ["Ta", "1a", 0.0921, 0.7549, 0.6114], ["Ta", "1a", 0.5041, 0.2547, 0.1087], ["Ta", "1a", 0.5056, 0.7458, 0.1071], ["Ta", "1a", 0.5787, 0.261, 0.8189], ["Ta", "1a", 0.5798, 0.7597, 0.8117], ["O", "1a", 0.1771, 0.1939, 0.1723], ["O", "1a", 0.1776, 0.8101, 0.1719], ["O", "1a", 0.185, 0.5013, 0.5831], ["O", "1a", 0.2715, 0.2163, 0.4378], ["O", "1a", 0.2727, 0.7891, 0.4341], ["O", "1a", 0.3177, 0.2153, 0.9412], ["O", "1a", 0.3213, 0.7881, 0.9414], ["O", "1a", 0.3977, 0.5009, 0.0881], ["O", "1a", 0.4153, 0.1995, 0.6725], ["O", "1a", 0.5856, 0.0021, 0.1088], ["O", "1a", 0.6681, 0.6995, 0.2529], ["O", "1a", 0.6699, 0.3033, 0.2527], ["O", "1a", 0.6975, 0.0009, 0.8476], ["O", "1a", 0.7704, 0.2855, 0.9924], ["O", "1a", 0.7786, 0.7166, 0.9983], ["O", "1a", 0.8183, 0.288, 0.4862], ["O", "1a", 0.822, 0.7164, 0.4825], ["O", "1a", 0.8927, 0.0019, 0.3352], ["O", "1a", 0.9183, 0.3049, 0.7566], ["O", "1a", 0.9201, 0.6978, 0.7576], ["N", "1a", 0.0901, 0.5016, 0.3124], ["N", "1a", 0.4201, 0.8059, 0.6682], ["N", "1a", 0.5052, 0.5012, 0.8223], ["N", "1a", 0.9943, 0.0029, 0.6085]], "relaxed_in": "r²SCAN", "starting_structure": "a calculated one from the Materials Project"}, "ground_state": {"method": "r²SCAN", "program": "our DFT code", "energy_above_hull_meV_per_atom": 37, "magnetic_order": "none"}, "notes_on_the_results": {"notes": ["The remaining notes are on the crystal's structure and ground state.", "Another structure of this formula, one from the Materials Project in space group P2_1, lies 11 meV per atom below the crystal."]}, "run_times": {"this_property": ["Our DFT code, r²SCAN single point with density of states (36 atoms, 60 k-points, 400-point k-mesh for the density of states): 8.1 min on 16 vCPUs (Intel Xeon)."]}}